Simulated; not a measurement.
{"formula": "CdGeP2", "space_group": "I-42d", "property": "Bader charges", "method": {"name": "r²SCAN, with Bader's analysis of the density", "program": "our DFT code", "known_error": "In our tests on over 100 crystals, our DFT code's and VASP's mean charges of an element differed by 0.01 e in the median, and by about 0.3 e at most, in perchlorates, where our DFT code's match a calculation with all the electrons."}, "notes": ["A Bader charge is not an oxidation state: in a salt it's usually smaller, and in an alloy it also counts how the atoms share the space.", "Our own script averages the atoms' charges, and gives any maximum of the density on a bond between two like atoms of a non-metal or metalloid to those atoms.", "The remaining notes are on the crystal's structure and ground state.", "The gap in r²SCAN is typically 20 to 30% too narrow, by our tests."], "values": {"mean_charges_e": {"Cd": 0.64, "Ge": 0.79, "P": -0.71}, "mean_basin_volumes_Å3": {"Cd": 21.2, "Ge": 16.9, "P": 25.9}}, "structure": {"cell": {"a": 5.76, "c": 10.828}, "sites": [["Cd", "4a", 0, 0, 0], ["Ge", "4b", 0, 0, 0.5], ["P", "8d", 0.2834, 0.25, 0.125]], "relaxed_in": "r²SCAN", "starting_structure": "a measured one from the Crystallography Open Database"}, "ground_state": {"method": "r²SCAN", "program": "our DFT code", "energy_above_hull_meV_per_atom": 0, "magnetic_order": "none"}, "run_times": {"this_property": ["Our DFT code, r²SCAN single point with Bader charges (8 atoms, 200 k-points): 15 s on 4 vCPUs (Intel Xeon)."]}}